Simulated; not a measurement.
{"formula": "Sr2Pt4GaSn3", "space_group": "P-4m2", "property": "Mössbauer parameters", "of": {"nucleus": "119Sn"}, "method": {"name": "r²SCAN", "program": "dft", "known_error": "In our tests its isomer shifts missed 27 measured ones by 0.12 mm/s on average, and its splittings were typically a quarter off, and too large for tin(II)."}, "notes": ["The parameters are for atoms at rest. Velocities are for the γ ray of 23.87 keV. The splitting has the sign of eQVzz, for the excited level's tabulated quadrupole moment Q of −132 mb (Stone, IAEA, INDC(NDS)-0833, 2021). A site's number counts its element's sites in the structure's order.", "The isomer shift is against CaSnO₃ or SnO₂, from the density at the nucleus by a straight line that is fitted to the measured shifts of 27 sites. How well it ranks similar crystals hasn't been tested.", "Spin–orbit coupling is left out, which can move the gradients at and beside Pt and Sn. In our tests it moved some heavy elements' by next to nothing, and Bi's in Bi₂Se₃ by over half."], "values": {"sites": {"Sn1": {"isomer_shift_mm_per_s": 1.67, "quadrupole_splitting_mm_per_s": 0.57, "Vzz_1e21_V_per_m2": -6.87, "asymmetry": 0, "Vzz_axis": "along c"}, "Sn2": {"isomer_shift_mm_per_s": 1.67, "quadrupole_splitting_mm_per_s": 0.18, "Vzz_1e21_V_per_m2": -2.12, "asymmetry": 0.11, "Vzz_axis": "along c (towards a neighbouring Pt)"}}, "mean_isomer_shift_mm_per_s": 1.67}, "structure": {"cell": {"a": 4.583, "c": 10.668}, "sites": [["Sr", "2g", 0, 0.5, 0.2507], ["Pt", "1a", 0, 0, 0], ["Pt", "1b", 0.5, 0.5, 0], ["Pt", "2g", 0, 0.5, 0.6228], ["Ga", "1c", 0.5, 0.5, 0.5], ["Sn", "1d", 0, 0, 0.5], ["Sn", "2g", 0, 0.5, 0.8717]], "relaxed_in": "r²SCAN", "starting_structure": "a calculated one from the Alexandria database"}, "ground_state": {"method": "r²SCAN", "program": "dft", "energy_above_hull_meV_per_atom": 26, "magnetic_order": "none"}, "notes_on_the_results": {"notes": ["At Sn2, a coarser mesh of k-points changes the quadrupole splitting by 0.01 mm/s.", "By Löwdin's projections, Sn1's valence shell holds 1.31 s and 2.69 p electrons, of which the p orbital along the axis of Vzz holds 0.99 electrons, and the two across it 0.85 each on average; Sn2's valence shell holds 1.37 s and 2.78 p electrons, of which the p orbital along the axis of Vzz holds 0.92 electrons, and the two across it 0.93 each on average. These counts move charge from anions to cations, so they compare only between sites with like neighbours, and to about 0.03 electron. In our tests an imbalance of under 0.2 electron followed the gradient poorly. In a few test crystals an s electron was worth about +3.6 mm/s of shift, and a p electron −0.4."]}, "run_times": {"this_property": ["r²SCAN single point with electric field gradients (10 atoms, 1,800 k-points): 29 s on 16 vCPUs (AMD EPYC).", "r²SCAN single point with electric field gradients (10 atoms, 784 k-points): 77 s on 4 vCPUs (Intel Xeon).", "r²SCAN single point (10 atoms, 384 k-points): 59 s on 4 vCPUs (Intel Xeon).", "Together these used 17 vCPU-minutes."]}}